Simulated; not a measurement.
{"formula": "CrFeRh6", "space_group": "P4/mmm", "property": "magnetic moments under pressure", "method": {"name": "r²SCAN, from cells of slightly less and more volume with the shape and atoms relaxed, at 0 K", "program": "dft", "known_error": "In our tests of r²SCAN on three strongly magnetic metals, the net moment's fall with pressure was within 12% of the measured one in two of them, but three times too small in YFe₂, and in 29 crystals whose d ln m/d ln V was 1 or more, another meta-GGA found no magnetic order in half, and typically differed by a factor of two in the rest."}, "notes": ["The remaining notes are on the crystal's structure and ground state.", "r²SCAN puts the magnetic metals Cr, Fe and Co too low in energy beside many of their compounds, so one that has been made can seem unstable, most of all where that element is among its competing phases.", "r²SCAN can give a metal moments that are too large, or that the real one lacks, and can choose the wrong order."], "structure": {"cell": {"a": 3.777, "c": 7.577}, "sites": [["Cr", "1a", 0, 0, 0], ["Fe", "1b", 0, 0, 0.5], ["Rh", "1c", 0.5, 0.5, 0], ["Rh", "1d", 0.5, 0.5, 0.5], ["Rh", "4i", 0, 0.5, 0.2488]], "relaxed_in": "r²SCAN", "starting_structure": "a calculated one from the Alexandria database"}, "values": {"log_moment_slope_with_log_volume": 1.36, "hydrostatic_bulk_modulus_GPa": 238}, "ground_state": {"method": "r²SCAN", "program": "dft", "energy_above_hull_meV_per_atom": 11, "magnetic_order": "ferrimagnetic"}, "notes_on_the_results": {"notes": ["With 2% less and more volume (steps of 0.02 in ln V), and the shape and atoms relaxed, in the same magnetic order, the pressure changes by +4.99 and −4.51 GPa, which is a bulk modulus of 238 GPa. Each 1% of volume changes a by 0.33% and c by 0.33%.", "The integral of the spin density's size, which is 1.06 μB per atom, changes by −2.70% when squeezed and by +2.73% when stretched, so d ln m/d ln V is 1.36. The net moment changes by −0.046 and +0.054 μB per formula unit."]}, "run_times": {"this_property": ["r²SCAN relaxation in a fixed cell, 5 runs (8 atoms, 810 k-points, spin-polarised): from 12 s (1 step) to 21 s (3 steps) on 16 vCPUs (AMD EPYC), summing to 82 s."]}}